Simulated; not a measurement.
{"formula": "PbZnBP2O9", "space_group": "P-1", "property": "refractive index and optical absorption", "method": {"name": "r²SCAN by independent particles, moved to HSE06's gap, without excitons, local fields, phonons or spin–orbit coupling", "program": "dft", "known_error": "We have no test on magnets, and in our tests on 54 other crystals with direct gaps over 1.2 eV, it missed the refractive index measured below the gap by 3% on average."}, "notes": ["The onsets share the error of HSE06's gap. We have no test on such magnets, and in our tests on 44 magnetic insulators of 3d metals HSE06 missed the measured gap by 0.7 eV on average.", "Coordinates of k are in the reciprocal axes of the conventional cell.", "The remaining notes are on the crystal's structure and ground state.", "Where the moments lie on non-metals, the gap in r²SCAN can be far narrower than a hybrid functional's.", "r²SCAN can choose the wrong magnetic order, or give one to a crystal that really has none."], "caution": "Some of these results are doubtful; see the notes after them.", "structure": {"cell": {"a": 5.245, "b": 8, "c": 8.216, "alpha": 89.66, "beta": 78.99, "gamma": 88.76}, "sites": [["Pb", "2i", 0.2451, 0.3101, 0.0861], ["Zn", "2i", 0.2204, 0.8149, 0.1962], ["B", "2i", 0.3741, 0.7403, 0.5448], ["P", "2i", 0.2717, 0.9385, 0.8156], ["P", "2i", 0.293, 0.4325, 0.7031], ["O", "2i", 0.0143, 0.0323, 0.1932], ["O", "2i", 0.0423, 0.3699, 0.8092], ["O", "2i", 0.1988, 0.8074, 0.4421], ["O", "2i", 0.2202, 0.6111, 0.6451], ["O", "2i", 0.2913, 0.7938, 0.9388], ["O", "2i", 0.3765, 0.3266, 0.5447], ["O", "2i", 0.4017, 0.0964, 0.8574], ["O", "2i", 0.4361, 0.8768, 0.6453], ["O", "2i", 0.4954, 0.5618, 0.1926]], "relaxed_in": "r²SCAN", "starting_structure": "a calculated one from the Materials Project"}, "values": {"refractive_index_at_long_wavelengths": 1.77, "electronic_permittivity": 3.14, "refractive_index_at_589_nm": 1.82, "refractive_index_at_589_nm_by_polarisation": {"at 38° from a": 1.78, "at 18° from b": 1.8, "at 22° from c": 1.89}, "birefringence_at_long_wavelengths": 0.067, "birefringence_at_589_nm": 0.113, "abbe_number": null, "onset_of_direct_absorption_at_1_per_μm_eV": 2.7, "onset_above_band_gap_eV": 0.08, "onset_of_direct_absorption_at_10_per_μm_eV": 7.0, "direct_absorption_at_589_nm_per_μm": 0, "efficiency_of_an_ideal_solar_cell_0.5_μm_thick_by_direct_absorption_percent": 8.7}, "ground_state": {"method": "r²SCAN", "program": "dft", "energy_above_hull_meV_per_atom": 90, "magnetic_order": "ferromagnetic", "kind_of_order_is_decided_in_this_method": false}, "notes_on_the_results": {"notes": ["Every transition is moved up by 1.48 eV, which makes the least direct gap 2.63 eV, as in HSE06. That is also its band gap, to within 0.02 eV.", "The transition across r²SCAN's least direct gap, at a point near k = (−0.05, 0.1, 0.4), is forbidden or nearly so: its Kane energy 2|p|²/m is under 0.01 eV. No transition at that point up to 3.0 eV higher has a mean Kane energy of 1 eV.", "Some polarisation reaches 1 per μm at 2.66 eV, and at 2.83 eV all of them do, a spread of 0.17 eV. The first polarisation lies at 9° from c and the last at 30° from a, 80° apart.", "Up to 10 eV, the mean ε₂, smoothed, has peaks of 0.69 at 3.5 eV, 0.31 at 5.1 eV and 3.7 at 8.8 eV.", "The mean index rises by 0.0728 from 656 to 486 nm, for an Abbe number of 11.3, which doesn't count, since the crystal absorbs at or near those wavelengths.", "Sunlight (AM1.5G) offers 4.8 mA/cm² above the band gap of 2.62 eV, of which a film 500 nm thick on a mirror, with no reflection at its front, absorbs 4.1. With only the radiative loss of a perfect absorber with that gap, a film's efficiency would be 8.7%. That is as uncertain as the absorption near the edge.", "The shift exceeds the gap that it corrects, so the strength of the absorption near the edge is uncertain. Where that absorption is strong, the index is uncertain too, even at long wavelengths. In a magnet one shift for all transitions is crude, and those within an ion's own shell, which colour many such crystals, are missing. Local fields, which are strong in a molecule or a molecular ion, would lower the index most along its bonds, and can halve the birefringence. If p, d or f levels of Pb form a band edge, spin–orbit coupling mixes them, which can brighten a weak or forbidden transition, though not one that parity forbids, and can shrink the spread between polarisations.", "The remaining notes are on the crystal's structure and ground state.", "The magnetic order is undecided, since the lowest states are too close to rank with confidence.", "The gap depends on the order: in r²SCAN and on the same k-points, another state, with opposed spins and no net moment, has a gap that is 0.07 eV wider."]}, "run_times": {"this_property": ["HSE06 single point with band energies (28 atoms, 30 k-points, bands at 8 k-points, spin-polarised): 1.9 min on 16 vCPUs (AMD EPYC).", "r²SCAN single point with independent-particle optics, 2 runs (28 atoms, 128 k-points, spin-polarised): 81 s (1 k-point for the optics, 35 empty bands) and 19 min (77 empty bands) on 16 vCPUs (AMD EPYC).", "Together these used 5.9 vCPU-hours."]}}